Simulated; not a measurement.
{"series": "Gases through graphene with a six-atom hole (one ring) whose 6 rim atoms each carry one H", "what_changes": "the gas", "about": "These values are gathered from the members' own records, and the series may have further members that aren't given here. A pair of members is compared in the methods that have both. The methods disagree on it if two put it in opposite orders, each by more than any stated margin, and it's otherwise too close to tell if one is within that margin. Signs are counted likewise. A percentage is null where the mean size is within the margin. Agreement between methods doesn't show that they're right.", "quantities": [{"quantity": "the highest saddle on the lowest way through that was found, over the free gas and the empty sheet (negative where it's no barrier to a molecule that comes from the gas), in eV", "methods_and_checks": ["Plane-wave PAW DFT in VASP 6.6.1, on a neutral, free-standing sheet. r²SCAN+rVV10 (in TaS₂ and NbS₂, rev-vdW-DF2) relaxed the minima and paths, which the learned potential PET-MAD-S 1.6 proposed, and the other functionals are single points at its structures. Energies are static, with no zero-point terms. This kind missed four of its five marks against measurements, in r²SCAN+rVV10, one of them only for want of two rates. The barriers out of bilayer silica's cage for Ar, Kr and Xe are 1% under, 11% over and 22% over those that we infer from release temperatures on Ru (Zhong et al., Adv. Funct. Mater. 29, 1806583), so their rise from Ar to Xe is 57% too steep. Ten wells on graphene are 19% deeper in all than values scaled from graphite's, and neon's twice as deep. Three wells' heights are within 4%. Of twelve measured limits on rates through perfect sheets, ten are met, and for two we have no rate. We found no measured barrier for a known vacancy, boundary or hole, so those are unchecked. The search can miss a lower path or minimum. Eight random cases were searched again, harder and from another seed: seven gave the same within 2 meV, and one a top 16% higher. In cells 1.8 times as large, three cases on graphene and h-BN had tops and wells within 7%. The other functionals are at the main one's lattice constant, so part of their spread is strain. In graphene and h-BN, RPBE gains about 0.8 eV for each Å by which the sheet's bonds lengthen in all, which can be most of a low barrier, and rev-vdW-DF2 a third of that. On the chalcogenides that turns the relaxations' noise into up to 0.01 eV, or all of helium's well. "], "members": [{"member": "H₂", "r²SCAN+rVV10": 0.56, "HSE06+D3(BJ)": 0.55, "rev-vdW-DF2": 0.62, "RPBE+D3(0)": 0.54}, {"member": "He", "r²SCAN+rVV10": 0.41, "HSE06+D3(BJ)": 0.42, "rev-vdW-DF2": 0.46, "RPBE+D3(0)": 0.38}, {"member": "CH₄", "r²SCAN+rVV10": 2.75, "HSE06+D3(BJ)": 2.82, "rev-vdW-DF2": 2.7, "RPBE+D3(0)": 2.57}, {"member": "NH₃", "note": "At the top the sheet's bonds are 0.33 Å longer in all than when it is empty. By a fit across our cases, that alone lowers RPBE+D3(0)'s value by about 0.3 eV, as the sheet isn't at its own lattice constant, so the spread here isn't that of the fully relaxed methods.", "r²SCAN+rVV10": 1.76, "HSE06+D3(BJ)": 1.86, "rev-vdW-DF2": 1.75, "RPBE+D3(0)": 1.61}, {"member": "H₂O", "note": "At the top the sheet's bonds are 0.23 Å longer in all than when it is empty. By a fit across our cases, that alone lowers RPBE+D3(0)'s value by about 0.2 eV, as the sheet isn't at its own lattice constant, so the spread here isn't that of the fully relaxed methods.", "r²SCAN+rVV10": 0.94, "HSE06+D3(BJ)": 1.07, "rev-vdW-DF2": 1.01, "RPBE+D3(0)": 0.91}, {"member": "HF", "note": "At the top the sheet's bonds are 0.16 Å longer in all than when it is empty. By a fit across our cases, that alone lowers RPBE+D3(0)'s value by about 0.1 eV, as the sheet isn't at its own lattice constant, so the spread here isn't that of the fully relaxed methods.", "r²SCAN+rVV10": 0.65, "HSE06+D3(BJ)": 0.82, "rev-vdW-DF2": 0.75, "RPBE+D3(0)": 0.71}, {"member": "Ne", "r²SCAN+rVV10": 0.72, "HSE06+D3(BJ)": 0.88, "rev-vdW-DF2": 0.83, "RPBE+D3(0)": 0.77}, {"member": "CO", "r²SCAN+rVV10": 1.66, "HSE06+D3(BJ)": 1.81, "rev-vdW-DF2": 1.65, "RPBE+D3(0)": 1.53}, {"member": "N₂", "r²SCAN+rVV10": 1.83, "HSE06+D3(BJ)": 1.98, "rev-vdW-DF2": 1.8, "RPBE+D3(0)": 1.7}, {"member": "NO", "note": "The search met a minimum in which the gas has bonded to the sheet, 0.22 eV over the free gas in r²SCAN+rVV10, which includes any change in the sheet's own form. The barrier to that wasn't calculated. At the bonded minimum the guest has pulled one of the sheet's atoms from its place. 2 of the proposed minima didn't relax in DFT, and could be lower.", "r²SCAN+rVV10": 1.25, "HSE06+D3(BJ)": 1.59, "rev-vdW-DF2": 1.21, "RPBE+D3(0)": 1.19}, {"member": "O₂", "note": "The potential also proposed a reaction, whose relaxation in DFT didn't converge, though it had reached -1.0 eV from the free gas in r²SCAN+rVV10 on the quicker settings.", "r²SCAN+rVV10": 1.02, "HSE06+D3(BJ)": 1.45, "rev-vdW-DF2": 0.91, "RPBE+D3(0)": 0.91}, {"member": "H₂S", "r²SCAN+rVV10": 2.92, "HSE06+D3(BJ)": 2.95, "rev-vdW-DF2": 2.75, "RPBE+D3(0)": 2.59}, {"member": "HCl", "r²SCAN+rVV10": 2.37, "HSE06+D3(BJ)": 2.45, "rev-vdW-DF2": 2.24, "RPBE+D3(0)": 2.14}, {"member": "Ar", "r²SCAN+rVV10": 2.18, "HSE06+D3(BJ)": 2.3, "rev-vdW-DF2": 2.09, "RPBE+D3(0)": 2.04}, {"member": "Cl₂", "note": "There is no barrier to give, as the learned potential found no way on which the gas came through whole and left the sheet's atoms in their places. DFT didn't test that. The search met a minimum in which the gas has broken, 0.69 eV under the free gas in r²SCAN+rVV10, which includes any change in the sheet's own form. In it, Cl has no bond to the sheet. The barrier to that wasn't calculated."}, {"member": "Kr", "r²SCAN+rVV10": 2.96, "HSE06+D3(BJ)": 3.05, "rev-vdW-DF2": 2.78, "RPBE+D3(0)": 2.73}, {"member": "Xe", "r²SCAN+rVV10": 4.2, "HSE06+D3(BJ)": 4.23, "rev-vdW-DF2": 3.88, "RPBE+D3(0)": 3.82}], "agreement": {"margin": 0.05, "all methods": {"on_each_member's_sign": {"agree": 16, "disagree": 0}, "on_each_pair's_order": {"agree": 115, "disagree": 1, "too_close_to_tell": 4}}, "HSE06+D3(BJ) against r²SCAN+rVV10": {"on_each_member's_sign": {"agree": 16, "disagree": 0}, "on_each_pair's_order": {"agree": 118, "disagree": 0, "too_close_to_tell": 2}, "mean_difference": 0.128, "mean_absolute_difference_as_percent_of_the_mean_size": 7.3, "mean_absolute_difference_in_changes_between_members_as_percent_of_their_mean_size": 9.8}, "rev-vdW-DF2 against r²SCAN+rVV10": {"on_each_member's_sign": {"agree": 16, "disagree": 0}, "on_each_pair's_order": {"agree": 116, "disagree": 1, "too_close_to_tell": 3}, "mean_difference": -0.0469, "mean_absolute_difference_as_percent_of_the_mean_size": 5.4, "mean_absolute_difference_in_changes_between_members_as_percent_of_their_mean_size": 10.8}, "RPBE+D3(0) against r²SCAN+rVV10": {"on_each_member's_sign": {"agree": 16, "disagree": 0}, "on_each_pair's_order": {"agree": 117, "disagree": 0, "too_close_to_tell": 3}, "mean_difference": -0.128, "mean_absolute_difference_as_percent_of_the_mean_size": 8.0, "mean_absolute_difference_in_changes_between_members_as_percent_of_their_mean_size": 11.6}}}, {"quantity": "the lowest unbonded minimum that was found at the opening before any hump of the way through, from above, over the free gas and the empty sheet (negative where it binds), in eV", "methods_and_checks": ["Plane-wave PAW DFT in VASP 6.6.1, on a neutral, free-standing sheet. r²SCAN+rVV10 (in TaS₂ and NbS₂, rev-vdW-DF2) relaxed the minima and paths, which the learned potential PET-MAD-S 1.6 proposed, and the other functionals are single points at its structures. Energies are static, with no zero-point terms. This kind missed four of its five marks against measurements, in r²SCAN+rVV10, one of them only for want of two rates. The barriers out of bilayer silica's cage for Ar, Kr and Xe are 1% under, 11% over and 22% over those that we infer from release temperatures on Ru (Zhong et al., Adv. Funct. Mater. 29, 1806583), so their rise from Ar to Xe is 57% too steep. Ten wells on graphene are 19% deeper in all than values scaled from graphite's, and neon's twice as deep. Three wells' heights are within 4%. Of twelve measured limits on rates through perfect sheets, ten are met, and for two we have no rate. We found no measured barrier for a known vacancy, boundary or hole, so those are unchecked. The search can miss a lower path or minimum. Eight random cases were searched again, harder and from another seed: seven gave the same within 2 meV, and one a top 16% higher. In cells 1.8 times as large, three cases on graphene and h-BN had tops and wells within 7%. The other functionals are at the main one's lattice constant, so part of their spread is strain. In graphene and h-BN, RPBE gains about 0.8 eV for each Å by which the sheet's bonds lengthen in all, which can be most of a low barrier, and rev-vdW-DF2 a third of that. On the chalcogenides that turns the relaxations' noise into up to 0.01 eV, or all of helium's well. "], "members": [{"member": "H₂", "r²SCAN+rVV10": -0.074, "HSE06+D3(BJ)": -0.083, "rev-vdW-DF2": -0.068, "RPBE+D3(0)": -0.093}, {"member": "He", "r²SCAN+rVV10": -0.022, "HSE06+D3(BJ)": -0.025, "rev-vdW-DF2": -0.024, "RPBE+D3(0)": -0.036}, {"member": "CH₄", "r²SCAN+rVV10": -0.173, "HSE06+D3(BJ)": -0.174, "rev-vdW-DF2": -0.155, "RPBE+D3(0)": -0.186}, {"member": "NH₃", "r²SCAN+rVV10": -0.42, "HSE06+D3(BJ)": -0.39, "rev-vdW-DF2": -0.36, "RPBE+D3(0)": -0.38}, {"member": "H₂O", "r²SCAN+rVV10": -0.36, "HSE06+D3(BJ)": -0.3, "rev-vdW-DF2": -0.28, "RPBE+D3(0)": -0.29}, {"member": "HF", "r²SCAN+rVV10": -0.261, "HSE06+D3(BJ)": -0.171, "rev-vdW-DF2": -0.198, "RPBE+D3(0)": -0.232}, {"member": "Ne", "r²SCAN+rVV10": -0.085, "HSE06+D3(BJ)": -0.038, "rev-vdW-DF2": -0.041, "RPBE+D3(0)": -0.049}, {"member": "CO", "r²SCAN+rVV10": -0.195, "HSE06+D3(BJ)": -0.195, "rev-vdW-DF2": -0.173, "RPBE+D3(0)": -0.198}, {"member": "N₂", "r²SCAN+rVV10": -0.156, "HSE06+D3(BJ)": -0.147, "rev-vdW-DF2": -0.136, "RPBE+D3(0)": -0.155}, {"member": "NO", "r²SCAN+rVV10": -0.182, "HSE06+D3(BJ)": -0.082, "rev-vdW-DF2": -0.185, "RPBE+D3(0)": -0.182}, {"member": "O₂", "r²SCAN+rVV10": -0.16, "HSE06+D3(BJ)": -0.092, "rev-vdW-DF2": -0.139, "RPBE+D3(0)": -0.134}, {"member": "H₂S", "r²SCAN+rVV10": -0.32, "HSE06+D3(BJ)": -0.33, "rev-vdW-DF2": -0.28, "RPBE+D3(0)": -0.31}, {"member": "HCl", "r²SCAN+rVV10": -0.261, "HSE06+D3(BJ)": -0.23, "rev-vdW-DF2": -0.231, "RPBE+D3(0)": -0.267}, {"member": "Ar", "r²SCAN+rVV10": -0.142, "HSE06+D3(BJ)": -0.12, "rev-vdW-DF2": -0.113, "RPBE+D3(0)": -0.114}, {"member": "Cl₂", "r²SCAN+rVV10": -0.31, "HSE06+D3(BJ)": -0.24, "rev-vdW-DF2": -0.3, "RPBE+D3(0)": -0.31}, {"member": "Kr", "r²SCAN+rVV10": -0.17, "HSE06+D3(BJ)": -0.168, "rev-vdW-DF2": -0.143, "RPBE+D3(0)": -0.145}, {"member": "Xe", "r²SCAN+rVV10": -0.208, "HSE06+D3(BJ)": -0.235, "rev-vdW-DF2": -0.179, "RPBE+D3(0)": -0.182}], "agreement": {"margin": 0.02, "all methods": {"on_each_member's_sign": {"agree": 17, "disagree": 0}, "on_each_pair's_order": {"agree": 102, "disagree": 8, "too_close_to_tell": 26}}, "HSE06+D3(BJ) against r²SCAN+rVV10": {"on_each_member's_sign": {"agree": 17, "disagree": 0}, "on_each_pair's_order": {"agree": 107, "disagree": 5, "too_close_to_tell": 24}, "mean_difference": 0.0282, "mean_absolute_difference_as_percent_of_the_mean_size": 16.5, "mean_absolute_difference_in_changes_between_members_as_percent_of_their_mean_size": 36.4}, "rev-vdW-DF2 against r²SCAN+rVV10": {"on_each_member's_sign": {"agree": 17, "disagree": 0}, "on_each_pair's_order": {"agree": 114, "disagree": 0, "too_close_to_tell": 22}, "mean_difference": 0.0291, "mean_absolute_difference_as_percent_of_the_mean_size": 14.4, "mean_absolute_difference_in_changes_between_members_as_percent_of_their_mean_size": 21.2}, "RPBE+D3(0) against r²SCAN+rVV10": {"on_each_member's_sign": {"agree": 17, "disagree": 0}, "on_each_pair's_order": {"agree": 115, "disagree": 0, "too_close_to_tell": 21}, "mean_difference": 0.0139, "mean_absolute_difference_as_percent_of_the_mean_size": 9.9, "mean_absolute_difference_in_changes_between_members_as_percent_of_their_mean_size": 22.2}}}]}